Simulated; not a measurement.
{"formula": "Na2Ta4O11", "space_group": "R-3c", "property": "the gap in a hybrid whose share of exact exchange follows the crystal's screening", "method": {"name": "a dielectric-dependent hybrid, starting from the crystal as relaxed in r²SCAN", "program": "dft", "run_in": "DD-r²SCANH with spin–orbit coupling", "in_general": "DD-r²SCANH is r²SCAN with a share 1/ε∞ of exact exchange at every range. Elements beyond Ni bring spin–orbit coupling, except beside some lanthanides. Zero-point motion, narrowing wide gaps by up to 1 eV, is omitted. Allowing for both, over 39 solids (Riemelmoser et al., 2026, Nat. Commun. 17, 8323) its mean error was 0.1 eV for gaps under 4.5 eV and 0.4 above. HSE06 rivals it only below 2 eV. The DFT code gives the permittivity and the levels, and our own scripts find the band edges among them.", "caveats": ["This hybrid has no fitted number, but its authors chose r²SCAN as its base by agreement with measured band gaps, and this crystal may have been among those compared."]}, "notes": ["The DFT code calculated the crystal as relaxed in r²SCAN, with no atom moved, in the dielectric-dependent hybrid DD-r²SCANH, which here is r²SCAN with 21.0% exact exchange at every range."], "values": {"band_gap_by_DD-r²SCANH_in_eV": 5.63, "excess_of_the_least_direct_gap_over_the_band_gap_by_DD-r²SCANH_in_eV": 0.21, "electronic_permittivity_by_r²SCAN": 4.76}, "structure": {"cell": {"a": 6.212, "c": 36.685}, "sites": [["Na", "12c", 0, 0, 0.1655], ["Ta", "6b", 0, 0, 0], ["Ta", "18e", 0.3633, 0, 0.25], ["O", "12c", 0, 0, 0.0939], ["O", "18e", 0.752, 0, 0.25], ["O", "36f", 0.0319, 0.2775, 0.5307]], "relaxed_in": "r²SCAN", "starting_structure": "a measured one from the Crystallography Open Database"}, "notes_on_the_results": {"notes": ["That share is the inverse of the electronic permittivity, which by perturbation theory in r²SCAN is 4.76, the mean of the principal values 4.66, 4.66 and 4.96.", "Band gap in DD-r²SCANH, with spin–orbit coupling: 5.63 eV, indirect, from Γ to the zone-boundary point k = (0, 0.5, 1). The least direct gap is 5.85 eV, at the zone-boundary point k = (0, 0.5, 1). Without the coupling the band gap is 5.77 eV. Here k is in the reciprocal axes of the conventional cell."]}, "run_times": {"this_calculation": ["r²SCAN DFPT permittivity and Born charges with their ground state (34 atoms, 32 k-points, further k-points of its own for the field's response): 20 s on 16 vCPUs (AMD EPYC).", "r²SCAN-based global hybrid single point with band energies (34 atoms, 16 k-points, bands at 2 k-points): 97 s on 16 vCPUs (Intel Xeon).", "r²SCAN+SOC single point with band energies (34 atoms, 25 k-points, with a search for the band edges over many further k-points): 15 s on 16 vCPUs (AMD EPYC).", "r²SCAN-based global hybrid+SOC single point (34 atoms, 16 k-points): 6.9 min on 32 vCPUs (Intel Xeon).", "Together these used 4.2 vCPU-hours."]}}